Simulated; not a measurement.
{"formula": "Cd(NH3)2B6O10N2H6", "space_group": "Fdd2", "property": "refractive index and optical absorption", "method": {"name": "r²SCAN+rVV10 by independent particles, moved to HSE06's gap, without excitons, local fields, phonons or spin–orbit coupling", "program": "dft", "known_error": "In our tests on 54 crystals with direct gaps over 1.2 eV, it missed the refractive index measured below the gap by 3% on average, while Abbe numbers were about a quarter too high, and absorption near the edge was often only half the measured."}, "notes": ["Local fields would lower the index and the absorption most for light polarised perpendicular to its layers. In our tests on four layered semiconductors, that index less the one within the layers was 0.2 to 0.6 too high, so a large birefringence may be half the real one, and a small one many times too small or of the wrong sign.", "The onsets share the error of HSE06's gap. In our tests on 19 crystals other than halides to which it gave over 6 eV, HSE06 missed the measured gap, mostly an edge of absorption, by 0.65 eV on average, and was usually too narrow.", "The remaining notes are on the crystal's structure and ground state.", "The gap in r²SCAN+rVV10 is typically 20 to 30% too narrow, by our tests."], "values": {"refractive_index_at_long_wavelengths": 1.63, "electronic_permittivity": 2.67, "refractive_index_at_589_nm": 1.64, "refractive_index_at_589_nm_by_polarisation": {"along a": 1.64, "along b": 1.63, "along c": 1.66}, "birefringence_at_long_wavelengths": 0.029, "birefringence_at_589_nm": 0.03, "abbe_number": 79, "onset_of_direct_absorption_at_1_per_μm_eV": 6.91, "onset_above_band_gap_eV": 0.76, "onset_of_direct_absorption_at_10_per_μm_eV": 7.64, "direct_absorption_at_589_nm_per_μm": 0, "efficiency_of_an_ideal_solar_cell_0.5_μm_thick_by_direct_absorption_percent": 0.0}, "structure": {"cell": {"a": 9.636, "b": 23.421, "c": 8.816}, "sites": [["Cd", "8a", 0, 0, 0.0055], ["B", "16b", 0.0237, 0.0694, 0.7021], ["B", "16b", 0.0474, 0.24, 0.9942], ["B", "16b", 0.0923, 0.2758, 0.7367], ["O", "16b", 0, 0.2514, 0.8362], ["O", "16b", 0.0486, 0.0577, 0.5403], ["O", "16b", 0.0775, 0.2703, 0.5839], ["O", "16b", 0.1186, 0.4379, 0.2497], ["O", "16b", 0.1225, 0.0395, 0.8003], ["N", "16b", 0.0073, 0.416, 0.6354], ["N", "16b", 0.0501, 0.1362, 0.7209], ["H", "16b", 0.0169, 0.3385, 0.1586], ["H", "16b", 0.0371, 0.1204, 0.0923], ["H", "16b", 0.042, 0.1501, 0.8312], ["H", "16b", 0.0464, 0.0713, 0.23], ["H", "16b", 0.1018, 0.3992, 0.943], ["H", "16b", 0.1063, 0.4067, 0.6656]], "relaxed_in": "r²SCAN+rVV10", "starting_structure": "a calculated one from the Materials Project"}, "ground_state": {"method": "r²SCAN+rVV10", "program": "dft", "energy_above_hull_meV_per_atom": 0, "magnetic_order": "none"}, "notes_on_the_results": {"notes": ["Every transition is moved up by 1.29 eV, which makes the least direct gap 6.14 eV, as in HSE06. That is also its band gap.", "The transition across r²SCAN+rVV10's least direct gap, at Γ, is forbidden or nearly so: its Kane energy 2|p|²/m is under 0.01 eV. The first transition at that point whose mean Kane energy is 1 eV or more lies 1.01 eV higher.", "Direct absorption that is under 1 per μm, but can still matter in a thick piece, begins at the least direct gap of 6.14 eV.", "Some polarisation reaches 1 per μm at 6.78 eV, and at 7.08 eV all of them do, a spread of 0.30 eV. By axis, it is first reached at 6.96 eV along a, 6.78 eV along b and 7.08 eV along c.", "Up to 13 eV, the mean ε₂, smoothed by 0.1 eV, has a peak of 2.1 at 11.7 eV."]}, "run_times": {"this_property": ["HSE06 single point with band energies (66 atoms, 15 k-points, bands at 4 k-points): 66 s on 16 vCPUs (AMD EPYC).", "r²SCAN+rVV10 single point with independent-particle optics, 2 runs (66 atoms, 48 k-points): 41 s (1 k-point for the optics, 98 empty bands) and 6.3 min (137 empty bands, k·p interpolation between the k-points) on 16 vCPUs (AMD EPYC).", "Together these used 2.2 vCPU-hours."]}}